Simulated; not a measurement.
{"formula": "KTi2Br8", "space_group": "P-1", "property": "effective masses", "method": {"name": "r²SCAN+U+rVV10 without spin–orbit coupling or phonons, as the bare bands' conductivity masses, averaged over each edge's carriers at 300 K", "program": "The DFT code and BoltzTraP2 26.3.1"}, "notes": ["A carrier's mass is the harmonic mean over directions.", "The distance to the next band is the least at one k-point, among the states within 0.1 eV of the edge.", "The moments are held in their order, which a real crystal may have lost at 300 K. Another order, even of nearly the same energy, can halve or double a heavy mass.", "Values are capped at 50 mₑ. A heavier mass is only rough, and the interpolation's noise can make it far too light.", "These masses can depend strongly on the U, and with the same U two codes differed by a quarter in one of our tests. Real carriers in such a crystal may hop as small polarons, which are left out.", "The remaining notes are on the crystal's structure and ground state.", "In our tests on five chlorides and bromides, the gap in r²SCAN with a U was up to 1.5 eV too narrow.", "r²SCAN+U+rVV10 can choose the wrong magnetic order, or give one to a crystal that really has none.", "A U can give moments to a compound with one d electron that really has none, as it does the metal SrVO₃, and VO₂, whose ions really pair.", "With a U, an order of the d orbitals can distort a crystal far more than it really does."], "caution": "Some of these results are doubtful; see the notes after them.", "structure": {"cell": {"a": 6.865, "b": 7.902, "c": 14.637, "alpha": 97.79, "beta": 91.83, "gamma": 103.54}, "sites": [["K", "2i", 0.0503, 0.3395, 0.3503], ["Ti", "2i", 0.1173, 0.7978, 0.0888], ["Ti", "2i", 0.2567, 0.2467, 0.6134], ["Br", "2i", 0.0893, 0.7547, 0.4374], ["Br", "2i", 0.2164, 0.5941, 0.17], ["Br", "2i", 0.2256, 0.0802, 0.1734], ["Br", "2i", 0.2286, 0.2805, 0.9392], ["Br", "2i", 0.266, 0.7937, 0.9482], ["Br", "2i", 0.3028, 0.0227, 0.705], ["Br", "2i", 0.3533, 0.5248, 0.7199], ["Br", "2i", 0.412, 0.2373, 0.4679]], "relaxed_in": "r²SCAN+U+rVV10 (U = 1.4 eV on Ti)", "starting_structure": "a calculated one from the Alexandria database"}, "values": {"electron_mass_mₑ": 12, "electron_masses_by_direction_mₑ": {"at 5° from b": 5.3, "at 6° from the normal to the bc plane": 16, "normal to the ab plane": "over 50"}, "electron_density_of_states_mass_mₑ": 7.1, "effective_density_of_conduction_states_at_300_K_per_cm3": 4.7e+20, "distance_to_the_next_conduction_band_of_its_spin_eV": 0.0, "hole_mass_mₑ": 17, "hole_masses_by_direction_mₑ": {"along [110]": 5.6, "at 8° from [1−10]": "over 50", "normal to the ab plane": "over 50"}, "hole_density_of_states_mass_mₑ": 7.7, "effective_density_of_valence_states_at_300_K_per_cm3": 5.3e+20, "distance_to_the_next_valence_band_of_its_spin_eV": 0.05}, "ground_state": {"method": "r²SCAN+U+rVV10", "program": "dft", "energy_above_hull_meV_per_atom": 96, "magnetic_order": "antiferromagnetic", "kind_of_order_is_decided_in_this_method": false}, "notes_on_the_results": {"notes": ["Electrons: 5.27 mₑ at 5° from b, 15.9 at 6° from the normal to the bc plane and over 800 normal to the ab plane, with a harmonic mean of 11.8. Their density-of-states mass, with all bands and valleys, is 7.08 mₑ. At the edge's own wavevector, the next band of its spin lies 0.07 eV higher. Among the states within 0.1 eV of the edge, that vertical distance falls to zero.", "Holes: 5.56 mₑ along [110], 1400 at 8° from [1−10] and 16000 normal to the ab plane, with a harmonic mean of 16.6. Their density-of-states mass, with all bands and valleys, is 7.69 mₑ. At the edge's own wavevector, the next band of its spin lies 0.16 eV lower. Among the states within 0.1 eV of the edge, that vertical distance falls to about 0.05 eV.", "The gap of these bands, 0.70 eV, is well under HSE06's, 1.44, but HSE06 can overstate the gaps of such compounds, so either may be the nearer.", "The magnetic cell is twice as large as the crystal's primitive cell. That folds the bands, so the next band can be the same one, brought from another wavevector.", "The remaining notes are on the crystal's structure and ground state.", "The crystal's relaxation began in space group P-3m1 with 11 atoms in the primitive cell, and didn't keep that symmetry.", "Against the structure on which the magnetic orders were first compared, the lowest one's relaxation strains the crystal by up to 4.1% and shifts atoms by up to 1.52 Å.", "Relaxed from the crystal's structure, a start with parallel spins ends as low or lower, so the magnetic order is in doubt."], "on_the_method": {"known_error": "We have no test on magnets or on bands as narrow as its electrons' and holes', whose masses depend strongly on the functional and the U, and whose real carriers often hop as small polarons."}}, "run_times": {"this_property": ["r²SCAN+U+rVV10 single point with band energies, 7 runs (44 atoms, 96 k-points, spin-polarised): from 4.8 min (bands at 22 k-points) to 20 min (bands at 160 k-points) on 16 vCPUs (Intel Xeon), summing to 68 min.", "BoltzTraP2, band interpolation and Boltzmann transport (44 atoms, 22 bands, 254 irreducible k-points): 5 s on 4 vCPUs (AMD EPYC).", "Together these used 18 vCPU-hours."]}}